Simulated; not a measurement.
{"formula": "NaSbCl2F4", "space_group": "P4_2/m", "property": "electric field gradients and quadrupole couplings", "method": {"name": "r²SCAN", "program": "dft", "known_error": "In our tests on 74 crystals, 83 quadrupole couplings of various elements lay typically 10% from the measured ones, and within 25% four times in five, though small ones can be far off."}, "notes": ["The gradients are for atoms at rest. Vzz is the tensor's principal value of largest size. A coupling is the size of eQVzz/h, for the isotope's tabulated quadrupole moment Q (Stone, IAEA, INDC(NDS)-0833, 2021).", "Spin–orbit coupling is left out, which can move the gradients at and beside Sb. In our tests it moved some heavy elements' by next to nothing, and Bi's in Bi₂Se₃ by over half.", "The remaining notes are on the crystal's structure and ground state.", "The gap of a halide in r²SCAN is typically 25 to 35% too narrow, by our tests."], "values": {"sites": {"Na": {"Vzz_1e21_V_per_m2": 0.55, "asymmetry": 0.0, "isotope": "23Na", "quadrupole_coupling_size_MHz": 1.39, "highest_NQR_line_MHz": 0.693}, "Sb": {"Vzz_1e21_V_per_m2": -7.06, "asymmetry": 0.12, "isotope": "121Sb", "quadrupole_coupling_size_MHz": 92.6, "highest_NQR_line_MHz": 27.7}, "Cl": {"Vzz_1e21_V_per_m2": 24.5, "asymmetry": 0.0, "Vzz_axis": "at right angles to c (towards a neighbouring Sb)", "isotope": "35Cl", "quadrupole_coupling_size_MHz": 48.3, "highest_NQR_line_MHz": 24.2}, "F": {"Vzz_1e21_V_per_m2": 15.3, "asymmetry": 0.03}}}, "structure": {"cell": {"a": 5.763, "c": 9.646}, "sites": [["Na", "2e", 0, 0, 0.25], ["Sb", "2c", 0, 0.5, 0], ["Cl", "4j", 0.3011, 0.2312, 0], ["F", "8k", 0.149, 0.6813, 0.1412]], "relaxed_in": "r²SCAN", "starting_structure": "a calculated one, made by putting other elements into a structure from the Materials Project or the Crystallography Open Database and relaxing it with the learned potential PET-OMat"}, "ground_state": {"method": "r²SCAN", "program": "dft", "energy_above_hull_meV_per_atom": 14, "magnetic_order": "none"}, "notes_on_the_results": {"notes": ["Among the atoms of Cl, Vzz lies along 2 different directions.", "By Löwdin's projections, Cl's p orbital along the axis of Vzz holds 1.52 electrons, and the two across it 1.94 each on average. These counts move charge from anions to cations, so they compare only between sites with like neighbours, and to about 0.03 electron. In our tests such counts followed large changes of a gradient, but not always those of about 10%."]}, "run_times": {"this_property": ["r²SCAN single point with electric field gradients (16 atoms, 128 k-points): 22 s on 4 vCPUs (Intel Xeon).", "r²SCAN single point (16 atoms, 128 k-points): 33 s on 4 vCPUs (Intel Xeon).", "Together these used 3.7 vCPU-minutes."]}}